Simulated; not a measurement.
{"formula": "K6O3F", "space_group": "P2_1/m", "property": "magnetic ground state among collinear orders", "method": {"name": "r²SCAN", "program": "dft", "known_error": "On oxides and halides that come out as metals without a U in our tests, it told rightly whether a magnet has a net moment or is an antiferromagnet in 25 of 44, and gave moments to 32 of 38 that have no magnetic order. Its competing phases and elements may have used any of our builds. Put on one zero, their energies agreed within 0.13 meV per atom in nine of ten, but about one magnetic run in fifty ended in another state."}, "notes": ["The moments are spins alone, and a site's is that within a sphere whose radius is about 0.4 of its atom's shortest bond.", "A label such as O1 counts that element's sites, in the structure's order.", "r²SCAN can give a metal moments that are too large, or that the real one lacks, and can choose the wrong order."], "caution": "Some of these results are doubtful; see the notes after them.", "structure": {"cell": {"a": 10.409, "b": 3.89, "c": 11.127, "beta": 105.75}, "sites": [["K", "2e", 0.0353, 0.25, 0.3991], ["K", "2e", 0.0926, 0.25, 0.9313], ["K", "2e", 0.3776, 0.25, 0.543], ["K", "2e", 0.593, 0.25, 0.9261], ["K", "2e", 0.695, 0.25, 0.249], ["K", "2e", 0.7556, 0.25, 0.7173], ["O", "2e", 0.0777, 0.25, 0.1721], ["O", "2e", 0.3382, 0.25, 0.9073], ["O", "2e", 0.8055, 0.25, 0.4913], ["F", "2e", 0.4532, 0.25, 0.3267]], "relaxed_in": "r²SCAN", "starting_structure": "a calculated one from the Alexandria database"}, "values": {"magnetic_order": "ferromagnetic", "kind_of_order_is_decided_in_this_method": false, "net_moment_μB_per_formula_unit": 1.0, "magnetisation_T": 0.054, "site_moments_μB": {"O1": 0.46, "O2": 0.29, "O3": 0.26}, "spin_polarisation_at_fermi_level_percent": -100, "whole_band_gap_of_the_insulating_spin_eV": 2.86, "list_of_orders": [{"order": "parallel spins", "energy_meV_per_magnetic_atom": 0}, {"order": "spins opposed in none of the O1–O1 pairs at 3.89 Å, none of the O2–O2 pairs at 3.95 Å, all of the O1–O1 pairs at 4.21 Å, none of the O3–O3 pairs at 4.45 Å and all of the O1–O2 pairs at 4.51 Å", "energy_meV_per_magnetic_atom": 0.3}, {"order": "spins opposed in none of the O1–O1 pairs at 3.89 Å, all of the O2–O2 pairs at 3.95 Å, none of the O1–O1 pairs at 4.21 Å, none of the O3–O3 pairs at 4.45 Å and none of the O1–O2 pairs at 4.51 Å", "energy_meV_per_magnetic_atom": 0.8}, {"order": "spins opposed in all of the O1–O1 pairs at 3.89 Å, half of the O2–O2 pairs at 3.95 Å, half of the O1–O1 pairs at 4.21 Å and all of the O1–O2 pairs at 4.51 Å (0.4 μB on only 2/3 of the O)", "energy_meV_per_magnetic_atom": 19.8}]}, "ground_state": {"method": "r²SCAN", "program": "dft", "energy_above_hull_meV_per_atom": 90}, "notes_on_the_results": {"notes": ["By their coarse meshes of k-points, the list's energies can be several meV off.", "The polarisation is averaged over about 0.1 eV, and is negative since it favours the minority spin.", "The magnetic order is undecided, since the lowest states are too close to rank with confidence. One of them has a net moment of 0.5 μB per formula unit, and the values are for another.", "No state is clearly lower than this one, of those found from 46 collinear starts. The list's distances and energies, per O, are from rougher runs with fewer k-points, on the structure relaxed from parallel spins. With the two compared states relaxed and with the full k-points, the best other state (spins opposed in none of the O1–O1 pairs at 3.89 Å, none of O2–O2 at 3.95 Å, none of O1–O1 at 4.21 Å, none of O3–O3 at 4.45 Å and all of O1–O2 at 4.51 Å) lies 0.1 meV per O lower. That is so slight that parallel spins are shown by convention. The list leaves out further states, from +1.2 up.", "The best other state, which lay at +6.3 meV per O in the rougher runs, has relaxed into a structure that differs from the ground state's by a strain of up to 2.2% and shifts of up to 0.07 Å. A start with parallel spins that is relaxed from there reaches no clearly lower form.", "It is a half-metal, with its gap in the majority spin. The crystal's carriers and moments are those of holes in its anions' p bands. A functional without exact exchange spreads such holes too far, and so can a hybrid on the same symmetric structure. A real crystal would probably trap them, on single anions or in bonds between two, and not be a magnetic metal."]}}